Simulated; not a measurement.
{"property": "capture of carriers at a defect's level", "host": "crystalline InGaZnO₄, with Ga and Zn ordered in rows", "formula": "InGaZnO4", "space_group": "P2/m", "defect": "Si on a site of Ga next to an interstitial O", "symbol": "Si_Ga–O_i", "level": "(+2/+1)", "series": ["Capture at the levels of Si_Ga–O_i in crystalline InGaZnO₄, with Ga and Zn ordered in rows", "Capture at the (+2/+1) level of Si_Ga in crystalline InGaZnO₄, with Ga and Zn ordered in rows, alone and with a neighbouring defect", "Capture at the (+2/+1) level of O_i in crystalline InGaZnO₄, with Ga and Zn ordered in rows, alone and with a neighbouring defect"], "method": "Every value is calculated by DFT, and not measured, in our plane-wave PAW DFT code. Each is under its method's name: the screened hybrid HSE06; DD-r²SCAN, which is r²SCAN with a share of 1/ε∞ = 0.247 of unscreened exact exchange; the middle-range hybrid HISS; or plain r²SCAN, whose gap is too narrow. The cell has 168 sites, on r²SCAN's lattice, with one mean-value k-point and smooth cutoffs centred on 510 eV (HSE06 and HISS) and 540 eV (DD-r²SCAN and r²SCAN). Each charge's start came from a search of many sites, shapes and spins in r²SCAN and HSE06, on an earlier build. HSE06 relaxed those starts. To find two states that a downhill path joins, one charge's structure is then given the other charge and relaxed. Each method relaxed both states at those spins, and followed each along the line through the minima, with closed shells kept unpolarised. Lower electronic states were searched for at both minima's structures, and not at the other points. The points take a looser SCF tolerance than the default, which moved a test's energy by under 0.2 meV. Where the carrier leaves its orbital on the defect, the difference of the two curves is extended as a straight line. Levels have Kumagai and Oba's correction (Phys. Rev. B 89, 195205), and count from that method's own band edges. The ions beyond the cell are added, as a second vibration that a point charge displaces, to the relaxation energies, Huang–Rhys factors, light, barriers and cross-sections. Cross-sections follow Alkauskas, Yan and Van de Walle (Phys. Rev. B 90, 075202), on each method's anharmonic curves. All take HSE06's electron–phonon coupling with the bands within 26 meV of the edge, uncorrected for the cell's charge, and a point charge's Sommerfeld factor at HSE06's harmonic mean mass. That analysis is by our own code. There is no spin–orbit coupling, dispersion term, vibrational entropy or narrowing of the gap by vibrations.", "lab_check": {"result": "This kind missed most of the marks that were set before it was compared with measurements. Only its levels passed. The figures are HSE06's, mostly for Si, Ge and GaN, and no gate oxide or silicon nitride was checked.", "levels": "Passed in HSE06 and DD-r²SCAN, and missed in the other two. 55 of 57 were found, and missed by 0.13 eV on average (10% of the gap), and by up to 0.67. DD-r²SCAN's missed by 0.13, HISS's by 0.18 and r²SCAN's by 0.28. Differences within a host missed by 0.14 eV, which is 90% of their mean size, though those over 0.2 eV had the right sign in 93% of pairs. The only three in oxides (Ga₂O₃ and ZnO) were all about 0.4 eV too shallow (34 to 71% of their depth). HSE06's gaps of GaN and AlN are 8% too narrow, and the other hybrids' 5 to 16% too wide. Oxides' gaps may be further off.", "relaxation_energies": "Missed. 20 were too large by 0.17 eV on average (53% of the measured mean), as an offset and not a factor, and the other hybrids' were larger still. In GaN about 0.07 eV of that comes from how the measured ones are defined. Changes within a host were good to 28%, and those over 0.1 eV had the right sign in 96% of pairs. Ten phonon energies were 37% too low, largely as they leave out the ions beyond the cell.", "light": "Missed. All 16 energies were too low, by 0.45 eV on average (17%; DD-r²SCAN's missed by 12% and HISS's by 11%) and by up to 1.3 in ZnO, though changes over 0.2 eV within a host all had the right sign. Ten widths in GaN were within 11% on average, but their order was unreliable.", "cross_sections": "Missed badly. 30 of 44 got a value. The 16 that release under three times their relaxation energy were off by a median factor of 10, and by up to 10⁵. The other 14 were off by a median factor of about 6,000, and by up to 10¹⁰ or more, nearly all too low, as were all 7 at attractive centres.", "barriers": "Missed. The cross-sections' own had a value for only 11, which missed by 0.02 eV on average, or as much as their size. Of the 16 classical barriers on the curves, 8 were under 0.1 eV, and the rest were 0.12 to 2.3 eV. So a high barrier or a small cross-section here doesn't show that the real capture is slow."}, "known_error": "A random sample, of 69 levels of 25 defects, was repeated in HSE06 in a cell about twice as large, at one k-point. In gaps over 2 eV the levels moved by 0.3% of the gap on average, the relaxation energies by 1.5% of their mean and the barriers by 5% of theirs. In narrower gaps those were 1.3%, 7% and 27%, the last mostly in a few cases. Cross-sections typically moved under twofold, but at worst by over 10⁵ (in Ge). By the later, fuller set of those repeats, about one in nine distances between the minima, and one in seven Huang–Rhys factors, moved by 10% or more. Searching 26 crossings in all coordinates changed their barriers by about 20% of their mean, and lowered 5 by over 0.1 eV. In a small cell, VASP's HSE06 repeated 172 sums of the two relaxation energies to 0.3% of their mean in the wider gaps, and to 0.5% in the narrower. In one more it ended in another electronic state, and was 55% higher. A barrier that rests on an extended curve is rough. Searching 61 defects again, with three times the random moves, found a lower state at 7 of their 183 stable charges (4%).", "definitions": "Q is the mass-weighted distance along the straight line from the higher charge's minimum (x = 0) to the lower's (x = 1). A charge's relaxation energy is its energy at the other's structure above its own minimum. Its phonon energy is from the cell's curvature along Q about that minimum, and its Huang–Rhys factor counts the phonons in its relaxation. A barrier on the curves is the least classical energy at which the two states meet, with the carrier at its band's edge. Tunnelling or a crossing off the line can make a real activation energy far lower, and a repulsive centre's field adds to it. Marcus's is (released − λ)²/4λ, for the mean relaxation energy λ, where the two are within twofold. A capture is inverted if it releases more than the final charge's relaxation energy. Light's energies are vertical ones, between the level and that band's edge. They're given where they lie in the gap and both charges keep the carrier on the defect, and don't show that it glows. A width is at half height, for a Gaussian. It takes one vibration along the line for all those in the cell, and so is narrower than they would give wherever soft and stiff ones both take part. A cross-section is for direct capture by many phonons alone, into one final structure, and is the coefficient over √(3kT/m), with the density-of-states mass. It leaves out capture through excited or hydrogen-like states, other vibrations, Auger capture and light, so a real one can be far larger. The carrier is taken to be in its band, though many oxides trap holes by themselves. A host's atom between the sites, with an empty site beside it, has sometimes just swung aside by about 1 Å, with its bonds whole. A small v is a vacancy.", "notes_with_values_in_HSE06_unless_they_name_another_method": ["Some of these results are doubtful; see the notes after them."], "band_gap_eV": {"HSE06": 3.02, "DD-r²SCAN": 4.08, "HISS": 4.04, "r²SCAN": 1.79}, "level_above_valence_band_eV": {"HSE06": 0.37, "DD-r²SCAN": 0.9, "HISS": 0.83}, "distance_between_the_minima_u½Å": {"HSE06": 3.04, "DD-r²SCAN": 3.11, "HISS": 3.19}, "longest_move_of_an_atom_Å": {"HSE06": 0.15, "DD-r²SCAN": 0.15, "HISS": 0.16}, "part_of_each_relaxation_energy_from_ions_beyond_the_cell_eV": 0.26, "states": [{"charge": 2, "net_spin_μB": 1, "structure_in_HSE06": "One Si lies 0.45 Å from a 5-fold site of Ga, with 5 O at 1.67 to 1.93 Å. One O lies 0.73 Å from a 4-fold site of O, with 1 O at 1.29 Å and 2 In at 2.26 to 2.27 Å. Those two atoms are 2.58 Å apart. Of the host's other atoms, these have drawn apart: O–In from 2.21 to 3.03 Å.", "relaxation_is_a_rough_one_from_an_extended_curve_in": "HSE06, DD-r²SCAN and HISS", "relaxation_energy_eV": {"HSE06": 1.16, "DD-r²SCAN": 1.34, "HISS": 1.49}, "phonon_energy_meV": {"HSE06": 31, "DD-r²SCAN": 32, "HISS": 33}, "Huang_Rhys_factor": {"HSE06": 33.0, "DD-r²SCAN": 37.0, "HISS": 41.0}}, {"charge": 1, "net_spin_μB": 0, "structure_in_HSE06": "One Si lies 0.33 Å from a 5-fold site of Ga, with 5 O at 1.70 to 1.81 Å. One O lies 0.77 Å from a 4-fold site of O, with 1 O at 1.41 Å, 1 Si at 1.76 Å and 1 In at 2.27 Å. Those two atoms are 1.76 Å apart.", "relaxation_energy_eV": {"HSE06": 1.56, "DD-r²SCAN": 1.66, "HISS": 1.74}, "phonon_energy_meV": {"HSE06": 35, "DD-r²SCAN": 36, "HISS": 36}, "Huang_Rhys_factor": {"HSE06": 41.0, "DD-r²SCAN": 43.0, "HISS": 45.0}}], "electron_capture": {"reaction": "Si_Ga–O_i(+2) + e⁻ → Si_Ga–O_i(+1)", "centre": "attractive", "energy_released_eV": {"HSE06": 2.65, "DD-r²SCAN": 3.18, "HISS": 3.21}, "Marcus's_barrier_eV": {"HSE06": 0.3, "DD-r²SCAN": 0.47, "HISS": 0.39}, "emitted_light_eV": {"HSE06": 1.09, "DD-r²SCAN": 1.52, "HISS": 1.47}, "its_width_at_0_K_eV": {"HSE06": 0.6, "DD-r²SCAN": 0.62, "HISS": 0.62}, "doubts_on_the_cross_section": "The coupling along the line is very weak, as it is where symmetry forbids it, so other vibrations, or a band just past the edge, may carry the capture. An attractive centre often captures much faster through its hydrogen-like states.", "direct_multiphonon_cross_section_at_300_K_cm²": {"HSE06": 4.1e-21, "DD-r²SCAN": 1e-22, "HISS": 1.9e-22}, "its_range_among_the_hybrids_in_decades": 1.6, "in_HSE06": {"coupling_eV_per_u½Å": 0.0002, "coupling_taken_at": "Si_Ga–O_i(+2)", "Sommerfeld_factor_at_300_K": 14.0, "coefficient_at_300_K_cm³_per_s": 9.7e-14, "cross_section_cm²": {"150 K": 1.4e-21, "450 K": 9.3e-21}, "its_activation_energy_near_300_K_eV": 0.05}}, "hole_capture": {"reaction": "Si_Ga–O_i(+1) + h⁺ → Si_Ga–O_i(+2)", "centre": "repulsive", "energy_released_eV": {"HSE06": 0.37, "DD-r²SCAN": 0.9, "HISS": 0.83}, "barrier_rests_on_an_extended_curve_in": "DD-r²SCAN and HISS", "barrier_on_the_curves_eV": {"DD-r²SCAN": 0.04, "HISS": 0.08}, "Marcus's_barrier_eV": {"HSE06": 0.18, "DD-r²SCAN": 0.06, "HISS": 0.1}, "absorbed_light_that_frees_the_carrier_eV": {"HSE06": 1.93, "DD-r²SCAN": 2.56, "HISS": 2.57}, "direct_multiphonon_cross_section_at_300_K_cm²": {"HSE06": 5.4e-22, "DD-r²SCAN": 7.4e-20, "HISS": 1.6e-20}, "its_range_among_the_hybrids_in_decades": 2.1, "in_HSE06": {"coupling_eV_per_u½Å": 0.0047, "coupling_taken_at": "Si_Ga–O_i(+2)", "Sommerfeld_factor_at_300_K": 0.00055, "coefficient_at_300_K_cm³_per_s": 4.4e-15, "cross_section_cm²": {"150 K": 2e-24, "450 K": 7.6e-21}, "its_activation_energy_near_300_K_eV": 0.19}}, "agreement_between_methods": {"the_level_lies": {"in the gap's lower half": "HSE06, DD-r²SCAN and HISS"}, "the_lower_barrier_on_the_curves_is": {"neither, within 0.05 eV or both too high": "HSE06", "the hole's": "DD-r²SCAN and HISS"}, "the_electron's_capture_is": {"inverted": "HSE06, DD-r²SCAN and HISS"}, "the_hole's_capture_is": {"not inverted": "HSE06, DD-r²SCAN and HISS"}, "range_of_λ_among_the_hybrids_as_percent_of_its_mean": 17}, "atoms_in_HSE06": {"orbital_that_takes_the_carrier": "By Löwdin's projections at x = 0.5 and one k-point, which can make like atoms differ, it has 39% on O2 (mostly p) and 36% on O1 (mostly p), and 1% on the half of the atoms that is furthest from the defect.", "bonds_and_near_distances_that_change_most_Å_from_+2_to_+1": ["O2–Si1 1.926 → 1.759", "In2–O1 2.268 → 2.112", "In1–O1 2.262 → 2.111", "In3–O2 2.421 → 2.270", "O2–O1 1.291 → 1.409", "O6–Si1 1.739 → 1.812"], "columns": "atom | place at x = 0, in Å from the defect's middle | move to x = 1, in Å | moments at x = 0 and 1, in μB | Bader charges likewise", "nearest_atoms": ["O1 | 0.36 0.21 -1.22 | -0.03 -0.02 -0.09 | 0.41 0.00 | -0.40 -0.69", "Si1 | -0.36 -0.21 1.22 | -0.02 -0.01 -0.14 | 0.01 0.00 | 3.29 3.30", "O2 | -0.65 -0.38 -0.67 | -0.09 -0.05 0.04 | 0.45 0.00 | -0.47 -0.84", "O3 | -1.80 -1.05 1.22 | -0.04 -0.02 0.02 | 0.00 0.00 | -1.50 -1.49", "O4 | -0.34 1.45 1.02 | 0.01 0.02 -0.02 | 0.01 0.00 | -1.51 -1.50", "O5 | 1.09 -1.03 1.02 | 0.02 0.00 -0.01 | 0.01 0.00 | -1.51 -1.50", "O6 | -0.32 -0.19 2.96 | 0.00 0.00 -0.07 | 0.00 0.00 | -1.48 -1.46", "In1 | 1.54 -1.14 -2.60 | -0.04 0.03 0.12 | 0.01 0.00 | 1.98 1.99", "In2 | -0.22 1.91 -2.61 | 0.00 -0.05 0.13 | 0.01 0.00 | 1.98 1.99", "O7 | 1.47 0.84 -3.49 | 0.03 0.02 -0.01 | 0.01 0.00 | -1.32 -1.33", "O8 | 1.33 2.71 -1.33 | 0.05 0.04 0.03 | 0.03 0.00 | -1.29 -1.30", "O9 | 3.02 -0.20 -1.33 | 0.06 0.02 0.02 | 0.03 0.00 | -1.29 -1.30", "In3 | -2.05 -1.19 -2.48 | 0.04 0.03 0.11 | 0.00 0.00 | 1.98 2.00"]}, "curves_in_HSE06": {"columns": "x | Q in u½Å | the cell's energy in eV above its own minimum, of Si_Ga–O_i(+2) | of Si_Ga–O_i(+1). Brackets mark a point that the curve leaves out, as one charge's electrons are changing their state there or before it, and a dash one that wasn't obtained.", "points": ["-1.49 | -4.53 | 2.606 | (6.480)", "-1.10 | -3.35 | 1.406 | (5.079)", "-0.73 | -2.23 | 0.608 | 3.710", "-0.37 | -1.12 | 0.151 | 2.390", "0.00 | 0.00 | 0.000 | 1.298", "0.25 | 0.76 | 0.066 | 0.739", "0.50 | 1.52 | 0.252 | 0.333", "0.75 | 2.28 | 0.526 | 0.084", "1.00 | 3.04 | (0.726) | 0.000", "1.32 | 4.02 | (0.871) | 0.145", "1.66 | 5.03 | (1.309) | 0.607", "1.99 | 6.05 | (2.082) | 1.407", "2.33 | 7.10 | (3.252) | 2.606"]}, "host_crystal": {"primitive_cell_Å": ["6.6346 0.0248 0.0275", "-1.6479 2.8543 0.0000", "1.6985 0.9806 8.6074"], "supercell_matrix": [[-2, -3, 1], [0, 3, -1], [-1, -3, -1]], "nearest_image_Å": 13.2, "means_over_directions_in_r²SCAN": {"optical_permittivity": 4.05, "static_permittivity": 11.9, "mean_longitudinal_optical_phonon_meV": 70}, "masses_of_one_band_and_valley_in_HSE06": {"electron": {"density_of_states": 0.25, "harmonic_mean": 0.25}, "hole": {"density_of_states": 2.1, "harmonic_mean": 1.7}}}, "notes_on_the_results": {"notes_with_values_in_HSE06_unless_they_name_another_method": ["In the search for starts this pair at +2 lay above its separated parts at every Fermi level, so there it isn't bound, and would last only while they can't move.", "In r²SCAN a carrier spread over the cell on relaxing, so there are no values."]}, "run_times": ["HSE06 relaxation and search for lower electronic states in our DFT code, 3 runs (169 atoms): 22 to 40 s each on one H100.", "HSE06 in our DFT code: both charges' relaxations, the points of both curves, and the searches for lower electronic states (169 atoms): 255 s on one H100.", "HSE06 relaxation of the perfect supercell, and band edges in the primitive cell, in our DFT code (168 atoms): 20 s on one H200.", "HSE06 electron–phonon couplings with the band edges in our DFT code (169 atoms): 117 s on one H100.", "DD-r²SCAN in our DFT code: both charges' relaxations, the points of both curves, and the searches for lower electronic states (169 atoms): 312 s on one H100.", "DD-r²SCAN relaxation of the perfect supercell, and band edges in the primitive cell, in our DFT code (168 atoms): 27 s on one H200.", "HISS in our DFT code: both charges' relaxations, the points of both curves, and the searches for lower electronic states (169 atoms): 300 s on one H100.", "HISS relaxation of the perfect supercell, and band edges in the primitive cell, in our DFT code (168 atoms): 41 s on one H200.", "r²SCAN in our DFT code: both charges' relaxations, the points of both curves, and the searches for lower electronic states (169 atoms): 1,031 s on 32 vCPUs (Intel Xeon 6975P-C).", "r²SCAN relaxation of the perfect supercell, and band edges in the primitive cell, in our DFT code (168 atoms): 18 s on 32 vCPUs (AMD EPYC)."]}